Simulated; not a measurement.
{"material": "amorphous Er₀.₅Si₀.₅O₁.₀₇N₀.₄₆ on GaN", "family": "amorphous insulators on GaN and silicon carbide", "design": {"channel": "GaN", "host": "Si", "guest": "Er", "share": 0.5, "nitrogen": 0.3}, "what": "band alignment of amorphous Er₀.₅Si₀.₅O₁.₀₇N₀.₄₆ on GaN(0001)", "method": "The line-up is the mean of 10 stacks in r²SCAN, and the insulator's edges are the median of 6 vibrating cells in dielectric-dependent PBE0. All were quenched with the learned potential PET-MAD. The channel's edges are HSE06's, with spin–orbit coupling. The code is our DFT code, but for the channel's lattice and spin–orbit shift and the permittivity, which are VASP's. The interfaces are abrupt, with no interlayer. A stack has a gap if r²SCAN gives it over 0.3 eV at its one k-point. The others are averaged in, and the barriers are unsound if they are the majority. The optical permittivity is from r²SCAN in VASP.", "check_against_measurements": {"summary": "Barriers for holes were compared with 18 photoemission values from three groups, mostly of simple oxides on GaN. A change of insulator within one group's values was 0.63 eV off, against 1.03 eV for predicting no change, but among the metal oxides alone it was hardly better than predicting no change. Barriers for electrons failed the same check (1.6 eV off, no better than no change), and oxynitrides, the interface's own dipole and the other properties are unchecked.", "properties": {"barrier for holes": {"bar": "missed, with an error in a change of 0.63 eV, where 0.5 was allowed and predicting no change gives 1.03", "least_change_taken_as_resolved": "0.65 eV"}}, "failed": {"barrier for electrons": "an error in a change of 1.63 eV, against a bar of 0.50 and 1.60 for predicting no change"}}, "known_limit": "Against 12 measured cases on GaN and SiC, ten of this method's conduction edges were within about 0.8 eV, as often high as low. MgO's was about 3 eV too low, and that of an oxide of Al and Ti 1.5 eV too high. So a change in the barrier for electrons between insulators was no better than predicting none. Where our DFT code holds a lanthanide's 4f shell in the core, it uses pslibrary's PAW files with an added f projector. That projector was set by agreement with VASP, so a repeat in VASP isn't wholly independent.", "caveats": ["The learned potential treated Er as Y. DFT has Er with its 4f shell in the core, so the edges leave out any 4f levels.", "By our own rule, a cell is partly crystallised if its cations' strongest Bragg peak is over half a perfect crystal's. Glassy ones have 0.15 to 0.4 of it, and some lie between.", "The hybrid's gaps of these glasses can miss those of real films by about 2 eV either way. Silica's is 9.9 eV against a measured 8.9 (Afanas'ev and Stesmans, 2000), and MgO's barriers on GaN are 2.3 eV for holes and 0.1 for electrons, against a measured 1.2 and 2.8 (Supardan and colleagues, 2019)."], "against_photoemission": "This very pair wasn't compared. In the check's SiO₂ on GaN, the barrier for holes is within 0.1 eV of the median of 2 series of measurements (whose values span 1.2 eV). Nitrogen moves the valence edge, and this design may miss by another amount.", "percent_of_stacks_with_a_gap": 100.0, "channel_gap_ev": 3.154, "values": {"electron_barrier_ev": 2.121, "hole_barrier_ev": 0.22, "insulator_gap_ev": 5.495, "density_g_cm3": 6.005, "optical_permittivity": 3.519}, "standard_errors_of_sampling": {"electron_barrier_ev": 0.14, "hole_barrier_ev": 0.148, "insulator_gap_ev": 0.184, "density_g_cm3": 0.056, "optical_permittivity": 0.022}, "partly_crystallised_but_counted_with_the_rest": {"stacks": "0 of 10", "cells_of_the_glass": "0 of 6"}, "definitions": "The barrier for holes is the channel's valence edge less the insulator's, and that for electrons is the insulator's conduction edge less the channel's. By our own rule, the glass's valence edge passes over one filled level for every 20 anions, which in oxides usually puts it 0.2 to 0.7 eV under the highest, and with nitrogen can put it further. Its conduction edge passes over up to as many empty levels that are spread over fewer than ten atoms.", "run_times": ["r²SCAN and HSE06 on the channel's crystal in our DFT code (4 atoms): 11 s on 16 vCPUs (Intel Xeon).", "melt, quench and vibrations of the glass with PET-MAD, 6 runs (111 atoms): 988 to 1,583 s each on 4 vCPUs (AMD EPYC, Intel Xeon).", "r²SCAN relaxation of the glass in our DFT code, 6 runs (111 atoms): 301 to 772 s each on 16 vCPUs (Intel Xeon).", "levels of the glass in our DFT code, once with HSE06 and twice with dielectric-dependent PBE0, 6 runs (111 atoms): 330 to 475 s each on 16 vCPUs (Intel Xeon).", "melt and quench of the insulator on the channel with PET-MAD, 10 runs (292 atoms): 829 to 1,209 s each on 16 vCPUs (AMD EPYC, Intel Xeon).", "r²SCAN relaxation of the stack in our DFT code, 10 runs (382 atoms): 463 to 908 s each on 16 vCPUs (Intel Xeon)."]}